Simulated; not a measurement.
{"formula": "Zn2GeO4", "space_group": "P4_122", "property": "electronic permittivity and Born charges", "method": {"name": "HSE06 perturbation theory, with the ions held, on the structure from r²SCAN", "program": "dft", "known_error": "In our tests of HSE06 on 19 crystals without moments, the electronic permittivity was typically 2% from the measured one, and at worst 35% too low."}, "notes": ["The indices and the reflectance, at normal incidence, hold well below the gap and above the vibrations, and the polarisability is by Clausius and Mossotti's relation. A single permittivity is a mean over directions, and the single index and the reflectance follow from the mean electronic permittivity. The principal indices are listed lowest first, and the birefringence is their spread.", "Tensors have x along a and y in the plane of a and b, and a Born tensor is that of the atom at its site's listed position, with a row for each direction of the field. An element's sites are numbered in the structure's order.", "The structure's stability wasn't tested in HSE06.", "The remaining notes are on the crystal's structure and ground state.", "The gap of an oxide of Zn, Cd, In or tetravalent Sn in r²SCAN is often half the real one."], "structure": {"cell": {"a": 5.935, "c": 8.256}, "sites": [["Zn", "4a", 0, 0.2427, 0], ["Zn", "4c", 0.2513, 0.2513, 0.375], ["Ge", "4b", 0.5, 0.2476, 0], ["O", "8d", 0.0326, 0.271, 0.7466], ["O", "8d", 0.2707, 0.4816, 0.9805]], "relaxed_in": "r²SCAN", "starting_structure": "a calculated one from the Open Quantum Materials Database"}, "values": {"electronic_permittivity": 3.69, "refractive_index": 1.92, "principal_refractive_indices": [1.921, 1.922, 1.922], "birefringence": 0.001, "reflectance_below_the_gap": 0.099, "electronic_polarisability_Å3_per_formula_unit": 8.21, "electronic_permittivity_tensor": [[3.69, 0, 0], [0, 3.69, 0], [0, 0, 3.69]], "born_charges_e": [{"site": "Zn1", "mean": 2.23, "tensor": [[2.54, 0, -0.3], [0, 1.9, 0], [-0.26, 0, 2.24]]}, {"site": "Zn2", "mean": 2.3, "tensor": [[2.32, -0.03, 0.09], [-0.03, 2.32, -0.09], [0.01, -0.01, 2.26]]}, {"site": "Ge", "mean": 3.87, "tensor": [[4.03, 0, 0.49], [0, 3.73, 0], [0.52, 0, 3.85]]}, {"site": "O1", "mean": -2.08, "tensor": [[-2.31, -0.22, -0.21], [-0.22, -2.03, 0.04], [-0.25, 0.02, -1.89]]}, {"site": "O2", "mean": -2.12, "tensor": [[-1.91, 0.22, -0.09], [0.19, -2.18, -0.1], [-0.11, -0.09, -2.28]]}]}, "measured": ["Measured on Zn2GeO4 (R-3): refractive index 1.802 (at 589 nm, greatest principal value).", "Measured on Zn2GeO4 (hexagonal, R-3): refractive index 1.802 (at 589 nm, along c)."], "ground_state": {"method": "r²SCAN", "program": "dft", "energy_above_hull_meV_per_atom": 0, "magnetic_order": "none"}, "run_times": {"this_property": ["HSE06 single point (28 atoms, 3×3×3 k-mesh): 26 s on 16 vCPUs (AMD EPYC).", "HSE06 DFPT permittivity and Born charges with their ground state (28 atoms, 3×3×3 k-mesh, further k-points of its own for the field's response): 62 s on 32 vCPUs (AMD EPYC).", "Together these used 40 vCPU-minutes."]}}